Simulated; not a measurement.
{"formula": "RbCaH3", "space_group": "Pm-3m", "property": "band gap under pressure", "method": {"name": "r²SCAN, from cells of slightly less and more volume with the shape and atoms relaxed, at 0 K", "program": "dft", "known_error": "In our tests of r²SCAN on nine mostly stiff crystals without moments, the gap's dE/d ln V was on average 1.0 eV from the measured one and its dE/dP 7 meV per GPa, though a soft crystal's error per GPa can be many times that."}, "notes": ["The remaining notes are on the crystal's structure and ground state.", "The gap in r²SCAN is typically 20 to 30% too narrow, by our tests."], "caution": "Some of these results are doubtful; see the notes after them.", "values": {"gap_slope_with_pressure_meV_per_GPa": -26.5, "gap_slope_with_log_volume_eV": 0.68, "least_direct_gap_slope_with_log_volume_eV": 0.68, "hydrostatic_bulk_modulus_GPa": 25.8}, "structure": {"cell": {"a": 4.515}, "sites": [["Rb", "1a", 0, 0, 0], ["Ca", "1b", 0.5, 0.5, 0.5], ["H", "3c", 0, 0.5, 0.5]], "relaxed_in": "r²SCAN", "starting_structure": "a measured one from the Crystallography Open Database"}, "ground_state": {"method": "r²SCAN", "program": "dft", "energy_above_hull_meV_per_atom": 9, "band_gap_eV": 3.77, "magnetic_order": "none"}, "notes_on_the_results": {"notes": ["With 2% less and more volume (steps of 0.02 in ln V), and the shape and atoms relaxed, the pressure changes by +0.53 and −0.50 GPa, which is a bulk modulus of 25.8 GPa.", "The r²SCAN gap changes by −15 meV when squeezed and by +13 meV when stretched, so dE/d ln V is 0.68 eV and dE/dP is −26.5 meV per GPa.", "The gap stays direct, so the least direct gap has nearly the same slope.", "A slope of under 1 eV in the volume is within the method's error, so even its sign is unsure."]}, "run_times": {"this_property": ["r²SCAN relaxation in a fixed cell, 3 runs (5 atoms, 500 k-points, 1 step): 5 s each on 4 vCPUs (AMD EPYC), summing to 15 s.", "r²SCAN single point with band energies, 3 runs (5 atoms, 5×5×5 k-mesh, bands at 19 k-points): 5 s each on 4 vCPUs (AMD EPYC), summing to 15 s.", "Together these used 2.0 vCPU-minutes."]}}